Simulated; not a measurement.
{"formula": "TmZn2", "space_group": "Imma", "property": "orbital make-up of the electronic states", "method": {"name": "r²SCAN, with Löwdin's projections of the states", "program": "our DFT code", "known_error": "In our tests on 61 crystals, our DFT code and VASP agreed within 0.05 eV on a centre and 1 point on a share nine times in ten, but another choice of orbitals often changes a share by 10 to 60% of itself, and typically moves a centre by 0.1 eV, or by 0.3 for an early metal's d and 0.7 for a metal's p."}, "notes": ["Our DFT code projects the states on free atoms' orbitals, made orthogonal by Löwdin's method, and our own script averages over energy, so counts and shares are approximate.", "A shell's centre is the mean energy of the middle 80% of its filled states, over all its element's atoms, and its marks are the means around their 10% and 90% points. Its count includes its share of the bonds, so a formally empty shell has one too.", "In our tests against measurement (in arXiv:1505.05245 and arXiv:2007.11150), r²SCAN put the d states of Zn and Cd 1.6 to 3.2 eV too high.", "Energies are from the Fermi level, and states are counted down to −17 eV. A shell may have gaps between its marks, so its centre is a mean and needn't be a level. Weight in a distant band can pull a mark far out, and the centre too.", "Densities of states are of both spins, and are converged to about 5%, except beside narrow peaks and in dips. Those at the Fermi level are averaged over about 0.1 eV, so beside a steep edge they take in its tail.", "The rest of the states lies in shells that aren't named, such as most elements' outer s, or in no orbital, as between the atoms. Most metals' empty p shells aren't projected on, so their neighbours' counts and shares take in part of that weight.", "The d shell of Tm is wide enough to take in part of the neighbours' states, so its weight in the filled states and at the Fermi level can be too high.", "The remaining notes are on the crystal's structure and ground state.", "Tm is calculated as trivalent, with its 4f electrons held in the core, so their moment and levels are left out. Its PAW file is pslibrary's, regenerated with an added f projector that was set by agreement with VASP."], "caution": "The crystal's structure or ground state is in some doubt; see the notes after the results.", "values": {"filled_shells": {"Tm 5d": {"electrons_per_atom": 2.7, "centre_eV": -2.06, "lower_mark_eV": -5.9, "upper_mark_eV": -0.3}, "Zn 3d": {"electrons_per_atom": 9.9, "centre_eV": -7.31, "lower_mark_eV": -7.7, "upper_mark_eV": -6.8}}, "states_at_the_fermi_level_per_eV_per_atom": 0.46, "mean_states_per_eV_per_atom_in_ranges_from_the_fermi_level": {"−1.5 to 0 eV": 0.56, "−0.3 to 0 eV": 0.55, "0 to 0.3 eV": 0.46, "0 to 1.5 eV": 0.46}, "shares_at_the_fermi_level_percent": {"Tm 5d": 66, "Zn 3d": 2, "the rest": 32}, "states_at_the_fermi_level_per_eV_per_atom_of_its_element": {"Tm 5d": 0.91, "Zn 3d": 0.012}}, "structure": {"cell": {"a": 4.375, "b": 6.907, "c": 7.481}, "sites": [["Tm", "4e", 0, 0.25, 0.0269], ["Zn", "8h", 0, 0.0403, 0.666]], "relaxed_in": "r²SCAN", "starting_structure": "a measured one from the Crystallography Open Database"}, "ground_state": {"method": "r²SCAN", "program": "our DFT code", "energy_above_hull_meV_per_atom": 0, "magnetic_order_without_4f_moments": "none"}, "notes_on_the_results": {"notes": ["Within 1.5 eV of the Fermi level the density of states, per eV and atom and averaged over about 0.1 eV, is highest (0.76) at −0.65 eV. It stays above half of that from −1.53 to +1.08 eV, which reaches beyond those 1.5 eV. Within 1.5 eV of the Fermi level it is lowest (0.28) at +1.40 eV.", "The remaining notes are on the crystal's structure and ground state.", "Learned potentials relaxed some other structures of this formula and put them higher, and DFT didn't calculate them, so one may still be lower."]}, "run_times": {"this_property": ["Our DFT code, r²SCAN single point with density of states (6 atoms, 10×10×10 k-mesh, 17×17×17 k-mesh for the density of states): 23 s on 16 vCPUs (AMD EPYC)."]}}